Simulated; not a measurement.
{"formula": "MnV3(PO4)6", "space_group": "P1", "property": "band gap", "method": {"name": "HSE06, without phonons or spin–orbit coupling", "program": "dft", "known_error": "In our tests on 44 magnetic insulators of 3d metals, HSE06 missed the measured gap, mostly an edge of absorption, by 0.7 eV on average, and was usually too wide."}, "notes": ["The least direct gap is taken within one spin.", "HSE06's band edges were sought on its k-mesh, at points where the ground state's bands lie at or near their edges, and where its own levels pointed to a narrower gap. So a place that symmetry doesn't fix is usually taken from those bands, and is only rough.", "HSE06 can hold up moments and open a false gap in a compound that is really a metal, as many with one d electron or a mixed valence are.", "Coordinates of k are in the reciprocal axes of the conventional cell.", "The remaining notes are on the crystal's structure and ground state.", "r²SCAN+U can choose the wrong magnetic order, or give one to a crystal that really has none.", "With a U, an order of the d orbitals can distort a crystal far more than it really does."], "caution": "The crystal's structure or ground state is in some doubt; see the notes after the results.", "structure": {"cell": {"a": 8.223, "b": 8.242, "c": 8.581, "alpha": 61.38, "beta": 61.39, "gamma": 60.1}, "sites": [["Mn", "1a", 0, 0, 0], ["V", "1a", 0.2933, 0.2833, 0.1342], ["V", "1a", 0.5073, 0.5082, 0.482], ["V", "1a", 0.7858, 0.7793, 0.651], ["P", "1a", 0.1148, 0.389, 0.8166], ["P", "1a", 0.1772, 0.892, 0.3104], ["P", "1a", 0.3917, 0.6781, 0.8166], ["P", "1a", 0.6241, 0.1767, 0.3096], ["P", "1a", 0.6768, 0.1119, 0.819], ["P", "1a", 0.8941, 0.6196, 0.3125], ["O", "1a", 0.0198, 0.8281, 0.4922], ["O", "1a", 0.0969, 0.4652, 0.2751], ["O", "1a", 0.1302, 0.1875, 0.8401], ["O", "1a", 0.1351, 0.398, 0.9803], ["O", "1a", 0.162, 0.0922, 0.289], ["O", "1a", 0.1666, 0.8768, 0.1448], ["O", "1a", 0.1857, 0.8335, 0.8483], ["O", "1a", 0.2719, 0.4515, 0.6346], ["O", "1a", 0.3794, 0.737, 0.3317], ["O", "1a", 0.4165, 0.481, 0.9694], ["O", "1a", 0.4476, 0.6496, 0.6297], ["O", "1a", 0.4623, 0.1707, 0.2724], ["O", "1a", 0.4857, 0.1155, 0.9815], ["O", "1a", 0.5458, 0.7512, 0.7926], ["O", "1a", 0.5497, 0.3765, 0.3359], ["O", "1a", 0.6383, 0.2768, 0.6389], ["O", "1a", 0.6536, 0.0144, 0.4905], ["O", "1a", 0.7397, 0.549, 0.3336], ["O", "1a", 0.7529, 0.9132, 0.7864], ["O", "1a", 0.8166, 0.1682, 0.1458], ["O", "1a", 0.8349, 0.6448, 0.5003], ["O", "1a", 0.8358, 0.1286, 0.8475], ["O", "1a", 0.8673, 0.8184, 0.1561], ["O", "1a", 0.9107, 0.5457, 0.7993]], "relaxed_in": "r²SCAN+U (U = 1.7 eV on Mn and 1 eV on V)", "starting_structure": "a calculated one from the Materials Project"}, "values": {"band_gap_eV": 2.08, "gap_type": "indirect, but nearly direct", "valence_top_at": "near k = (−0.24, 0.47, 0.21)", "conduction_bottom_at": "zone-boundary point k = (0.5, 0, 0.5)", "least_direct_gap_eV": 2.11, "least_direct_gap_at": "zone-boundary point k = (0, 0.5, 0.5)", "sizes_of_the_largest_moments_within_atomic_spheres_μB": {"Mn": 2.59, "V": 0.79}}, "ground_state": {"method": "r²SCAN+U", "program": "dft", "energy_above_hull_meV_per_atom": 34, "band_gap_eV": 0.71, "magnetic_order": "ferromagnetic", "kind_of_order_is_decided_in_this_method": false}, "notes_on_the_results": {"notes": ["Both edges belong to the majority spin.", "The remaining notes are on the crystal's structure and ground state.", "The crystal's relaxation began in space group R3 with 34 atoms in the primitive cell, and didn't keep that symmetry.", "The magnetic order is undecided, since the lowest states are too close to rank with confidence."]}, "run_times": {"this_property": ["HSE06 single point with band energies (34 atoms, 3×3×3 k-mesh, bands at 11 k-points, spin-polarised): 6.1 min on 16 vCPUs (AMD EPYC)."]}}